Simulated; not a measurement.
{"material": "amorphous Pr₀.₉Sc₀.₁O₁.₅ on GaN", "family": "amorphous insulators on GaN and silicon carbide", "design": {"channel": "GaN", "host": "Pr", "guest": "Sc", "share": 0.1, "nitrogen": 0}, "what": "one cell of amorphous Pr₀.₉Sc₀.₁O₁.₅", "formula": "Pr34Sc4O57", "method": "Quenched from the melt with the learned potential PET-MAD, which also gave the vibrations, and relaxed with its cell in r²SCAN (our DFT code). The gap with vibrations is from one snapshot, so its difference from the gap at rest is noisy. A gap is at Γ. It passes over one filled level for every 20 anions, and up to as many empty ones that are spread over fewer than ten atoms. The optical permittivity is from r²SCAN in VASP.", "check_against_measurements": {"summary": "Barriers for holes were compared with 18 photoemission values from three groups, mostly of simple oxides on GaN. A change of insulator within one group's values was 0.63 eV off, against 1.03 eV for predicting no change, but among the metal oxides alone it was hardly better than predicting no change. Barriers for electrons failed the same check (1.6 eV off, no better than no change), and oxynitrides, the interface's own dipole and the other properties are unchecked.", "properties": {"barrier for holes": {"bar": "missed, with an error in a change of 0.63 eV, where 0.5 was allowed and predicting no change gives 1.03", "least_change_taken_as_resolved": "0.65 eV"}}, "failed": {"barrier for electrons": "an error in a change of 1.63 eV, against a bar of 0.50 and 1.60 for predicting no change"}}, "known_limit": "Against 12 measured cases on GaN and SiC, ten of this method's conduction edges were within about 0.8 eV, as often high as low. MgO's was about 3 eV too low, and that of an oxide of Al and Ti 1.5 eV too high. So a change in the barrier for electrons between insulators was no better than predicting none. Where our DFT code holds a lanthanide's 4f shell in the core, it uses pslibrary's PAW files with an added f projector. That projector was set by agreement with VASP, so a repeat in VASP isn't wholly independent.", "caveats": ["The learned potential treated Pr as La. DFT has Pr with its 4f shell in the core, so the edges leave out any 4f levels.", "By our own rule, a cell is partly crystallised if its cations' strongest Bragg peak is over half a perfect crystal's. Glassy ones have 0.15 to 0.4 of it, and some lie between.", "The hybrid's gaps of these glasses can miss those of real films by about 2 eV either way. Silica's is 9.9 eV against a measured 8.9 (Afanas'ev and Stesmans, 2000), and MgO's barriers on GaN are 2.3 eV for holes and 0.1 for electrons, against a measured 1.2 and 2.8 (Supardan and colleagues, 2019)."], "quench_ps": 13.8, "partly_crystallised": true, "density_g_cm3": 6.172, "optical_permittivity_zz": 4.161, "gap_ev": {"r2scan": 3.723, "hse06": 4.666, "dielectric_dependent_pbe0": 5.316, "dielectric_dependent_pbe0_with_vibrations": 5.082}, "cations": {"Pr": {"anions_around": 6.441, "median_bond_angstrom": 2.441}, "Sc": {"anions_around": 5.5, "median_bond_angstrom": 2.057}}, "largest_force_left_ev_angstrom": 0.042, "structure_from_learned_potential": {"lattice_angstrom": [[11.8, 0.0, 0.0], [0.0, 11.8, 0.0], [0.0, 0.0, 11.8]], "sites_fractional": [["O", 0.6992, 0.6039, 0.5719], ["Pr", 0.8579, 0.094, 0.8572], ["O", 0.2628, 0.5662, 0.2423], ["O", 0.978, 0.7172, 0.9104], ["Pr", 0.0539, 0.329, 0.9342], ["O", 0.5033, 0.521, 0.1952], ["O", 0.4965, 0.1626, 0.025], ["O", 0.4864, 0.423, 0.9324], ["O", 0.9776, 0.4912, 0.855], ["O", 0.7287, 0.5313, 0.1298], ["O", 0.8461, 0.185, 0.366], ["O", 0.1676, 0.8392, 0.315], ["O", 0.2986, 0.1563, 0.8575], ["Pr", 0.3505, 0.9152, 0.304], ["Pr", 0.1378, 0.6406, 0.8401], ["Pr", 0.8884, 0.5666, 0.0243], ["O", 0.0914, 0.2312, 0.12], ["Pr", 0.8731, 0.1892, 0.1716], ["O", 0.0382, 0.487, 0.1183], ["O", 0.6799, 0.2736, 0.1723], ["Pr", 0.6168, 0.0993, 0.656], ["Pr", 0.097, 0.7634, 0.492], ["Pr", 0.605, 0.4304, 0.5399], ["Sc", 0.3942, 0.473, 0.3242], ["O", 0.6535, 0.0645, 0.8749], ["Sc", 0.4584, 0.1023, 0.8749], ["O", 0.2279, 0.6801, 0.0215], ["O", 0.7282, 0.4371, 0.3767], ["O", 0.6701, 0.2393, 0.5373], ["O", 0.6614, 0.8975, 0.6193], ["Pr", 0.6373, 0.845, 0.8228], ["Pr", 0.0965, 0.0356, 0.0624], ["O", 0.7377, 0.0373, 0.2199], ["Pr", 0.6402, 0.1756, 0.3459], ["O", 0.2465, 0.8101, 0.8024], ["O", 0.4791, 0.8447, 0.166], ["Pr", 0.3494, 0.2217, 0.4681], ["Pr", 0.558, 0.5733, 0.8156], ["O", 0.9056, 0.9854, 0.0236], ["O", 0.3768, 0.801, 0.4827], ["O", 0.8321, 0.0918, 0.6539], ["O", 0.4486, 0.4717, 0.6697], ["Pr", 0.8571, 0.8848, 0.26], ["Pr", 0.1162, 0.6873, 0.1929], ["O", 0.5006, 0.3323, 0.3741], ["O", 0.4878, 0.5707, 0.4383], ["Pr", 0.0767, 0.065, 0.4004], ["Pr", 0.3496, 0.6066, 0.5714], ["Pr", 0.152, 0.1184, 0.7221], ["O", 0.4551, 0.9376, 0.835], ["O", 0.7307, 0.6688, 0.8574], ["Pr", 0.3463, 0.1735, 0.1521], ["O", 0.2743, 0.4285, 0.4465], ["Pr", 0.1323, 0.3929, 0.267], ["Pr", 0.3518, 0.8971, 0.6566], ["O", 0.486, 0.077, 0.2596], ["Pr", 0.6053, 0.6942, 0.14], ["O", 0.2553, 0.2655, 0.6331], ["Pr", 0.8468, 0.5675, 0.7219], ["Pr", 0.3487, 0.8275, 0.9759], ["O", 0.4857, 0.7255, 0.6878], ["O", 0.3132, 0.3553, 0.202], ["Pr", 0.8582, 0.8959, 0.6122], ["O", 0.6975, 0.8393, 0.0285], ["Pr", 0.6459, 0.304, 0.9335], ["Sc", 0.6454, 0.4279, 0.2313], ["Pr", 0.3486, 0.518, 0.0565], ["Pr", 0.3572, 0.3425, 0.7916], ["Pr", 0.5872, 0.7486, 0.4965], ["O", 0.2846, 0.9804, 0.0986], ["O", 0.0551, 0.1213, 0.8925], ["O", 0.0263, 0.2656, 0.7025], ["O", 0.9159, 0.7446, 0.1304], ["Pr", 0.5974, 0.0019, 0.0999], ["O", 0.0725, 0.2724, 0.4337], ["O", 0.9515, 0.9037, 0.4358], ["Pr", 0.847, 0.5904, 0.4201], ["O", 0.4793, 0.6727, 0.979], ["O", 0.5233, 0.2276, 0.7805], ["O", 0.9949, 0.0332, 0.2305], ["O", 0.8318, 0.8963, 0.812], ["Pr", 0.1123, 0.4067, 0.5811], ["O", 0.9256, 0.7112, 0.5853], ["O", 0.0376, 0.619, 0.3667], ["O", 0.7198, 0.7483, 0.3425], ["O", 0.4402, 0.0707, 0.5672], ["Sc", 0.8672, 0.8301, 0.9712], ["O", 0.9104, 0.4536, 0.5608], ["O", 0.1631, 0.6017, 0.6323], ["Pr", 0.875, 0.2574, 0.5425], ["O", 0.6973, 0.4304, 0.7808], ["O", 0.2238, 0.4468, 0.8994], ["O", 0.1591, 0.969, 0.5771], ["O", 0.2598, 0.1036, 0.3333], ["O", 0.8519, 0.2626, 0.9754]]}, "structure_after_r2scan": {"lattice_angstrom": [[11.956, 0.032, -0.27], [0.032, 11.928, 0.274], [-0.27, 0.274, 11.11]], "sites_fractional": [["O", 0.7044, 0.6083, 0.5534], ["Pr", 0.856, 0.0509, 0.893], ["O", 0.2288, 0.5488, 0.222], ["O", 0.9903, 0.6791, 0.9853], ["Pr", 0.0361, 0.3083, 0.9274], ["O", 0.482, 0.548, 0.1919], ["O", 0.5194, 0.1647, 0.0249], ["O", 0.4661, 0.4124, 0.9436], ["O", 0.9585, 0.4845, 0.8655], ["O", 0.6683, 0.4794, 0.0426], ["O", 0.836, 0.1622, 0.3992], ["O", 0.1711, 0.8635, 0.2281], ["O", 0.3064, 0.1656, 0.8786], ["Pr", 0.3545, 0.9232, 0.2856], ["Pr", 0.1128, 0.6176, 0.836], ["Pr", 0.8584, 0.5309, 0.0424], ["O", 0.1454, 0.2248, 0.0942], ["Pr", 0.8749, 0.2255, 0.2011], ["O", 0.9744, 0.3961, 0.1371], ["O", 0.6842, 0.2823, 0.1919], ["Pr", 0.63, 0.1075, 0.6627], ["Pr", 0.1012, 0.7725, 0.5299], ["Pr", 0.5951, 0.4459, 0.5545], ["Sc", 0.3822, 0.4901, 0.3297], ["O", 0.649, 0.05, 0.8734], ["Sc", 0.4645, 0.1037, 0.8731], ["O", 0.2267, 0.6785, 0.9963], ["O", 0.7079, 0.5325, 0.2908], ["O", 0.6787, 0.2638, 0.5445], ["O", 0.6472, 0.9093, 0.6138], ["Pr", 0.6295, 0.8399, 0.8249], ["Pr", 0.1132, 0.0205, 0.0891], ["O", 0.738, 0.0455, 0.218], ["Pr", 0.6369, 0.171, 0.3549], ["O", 0.2584, 0.7815, 0.7365], ["O", 0.532, 0.8314, 0.2508], ["Pr", 0.3587, 0.2257, 0.4394], ["Pr", 0.5712, 0.5616, 0.8496], ["O", 0.9426, 0.917, 0.051], ["O", 0.3692, 0.8105, 0.4724], ["O", 0.8366, 0.0868, 0.6781], ["O", 0.453, 0.4836, 0.6876], ["Pr", 0.8688, 0.9036, 0.2579], ["Pr", 0.1015, 0.6951, 0.1746], ["O", 0.5126, 0.3558, 0.3708], ["O", 0.4672, 0.5851, 0.4499], ["Pr", 0.078, 0.0833, 0.4129], ["Pr", 0.356, 0.6382, 0.6066], ["Pr", 0.1611, 0.1218, 0.7367], ["O", 0.4497, 0.9471, 0.8135], ["O", 0.7479, 0.6606, 0.8843], ["Pr", 0.347, 0.1848, 0.1136], ["O", 0.2666, 0.4097, 0.4289], ["Pr", 0.1454, 0.364, 0.2448], ["Pr", 0.3659, 0.9311, 0.622], ["O", 0.4763, 0.0863, 0.2624], ["Pr", 0.6234, 0.6916, 0.1504], ["O", 0.2598, 0.2535, 0.6182], ["Pr", 0.8376, 0.5639, 0.7146], ["Pr", 0.3406, 0.8203, 0.9324], ["O", 0.5155, 0.7217, 0.6966], ["O", 0.338, 0.354, 0.1986], ["Pr", 0.8431, 0.8944, 0.6018], ["O", 0.6999, 0.848, 0.0392], ["Pr", 0.6487, 0.2983, 0.9473], ["Sc", 0.6064, 0.4302, 0.2143], ["Pr", 0.3372, 0.5175, 0.0492], ["Pr", 0.3516, 0.3471, 0.786], ["Pr", 0.5865, 0.7596, 0.4809], ["O", 0.3318, 0.9731, 0.0684], ["O", 0.0473, 0.0967, 0.8984], ["O", 0.0408, 0.2738, 0.7075], ["O", 0.847, 0.6971, 0.1673], ["Pr", 0.5894, 0.9904, 0.1142], ["O", 0.0448, 0.28, 0.4085], ["O", 0.9772, 0.9174, 0.4512], ["Pr", 0.8499, 0.6157, 0.4009], ["O", 0.4953, 0.7075, 0.9715], ["O", 0.5178, 0.2305, 0.7721], ["O", 0.9891, 0.0659, 0.2289], ["O", 0.8284, 0.8712, 0.8171], ["Pr", 0.116, 0.4065, 0.5616], ["O", 0.9544, 0.7244, 0.6438], ["O", 0.0368, 0.6699, 0.3726], ["O", 0.7681, 0.7992, 0.4104], ["O", 0.4683, 0.086, 0.5367], ["Sc", 0.859, 0.7857, 0.9822], ["O", 0.9107, 0.4611, 0.5485], ["O", 0.1694, 0.5803, 0.6318], ["Pr", 0.8734, 0.2615, 0.5638], ["O", 0.6937, 0.4329, 0.7658], ["O", 0.2064, 0.4417, 0.8936], ["O", 0.1828, 0.9934, 0.5837], ["O", 0.2478, 0.1087, 0.3139], ["O", 0.8428, 0.2346, 0.98]]}, "run_times": ["r²SCAN and HSE06 on the channel's crystal in our DFT code (4 atoms): 11 s on 16 vCPUs (Intel Xeon).", "melt, quench and vibrations of the glass with PET-MAD, 6 runs (95 atoms): 1,530 to 3,794 s each on 4 vCPUs (AMD EPYC).", "r²SCAN relaxation of the glass in our DFT code, 6 runs (95 atoms): 206 to 412 s each on 16 vCPUs (AMD EPYC).", "levels of the glass in our DFT code, once with HSE06 and twice with dielectric-dependent PBE0, 6 runs (95 atoms): 290 to 715 s each on 16 vCPUs (AMD EPYC, Intel Xeon).", "melt and quench of the insulator on the channel with PET-MAD, 10 runs (277 atoms): 721 to 3,593 s each on 16 vCPUs (AMD EPYC, Intel Xeon).", "r²SCAN relaxation of the stack in our DFT code, 10 runs (367 atoms): 725 to 1,431 s each on 16 vCPUs (Intel Xeon)."]}